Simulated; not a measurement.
{"formula": "SmFeO3", "space_group": "Pnma", "property": "relaxed structure and ground state", "method": {"name": "r²SCAN+U (U = 2.5 eV on Fe)", "program": "our DFT code", "in_general": "The crystal is relaxed with density functional theory in our DFT code, a plane-wave PAW code, using r²SCAN+U, with spin. That is r²SCAN, a meta-GGA functional, with Dudarev's U of 1.4 eV on Ti, 1 eV on V, 1 eV on Cr, 1.7 eV on Mn, 2.5 eV on Fe, 2.3 eV on Co, 2.4 eV on Ni, 2.7 eV on Mo and 3 eV on W. DFT starts from a learned potential's guess (PET-MAD or PET-OMat) where that lies near the starting structure, and from the starting structure too where the guess goes far. A few collinear magnetic orders are tried wherever a moment survives, and the relaxation keeps the starting symmetry unless such an order, or an order of the orbitals, lowers it. All this is at 0 K, for perfectly ordered crystals, without zero-point energy, spin–orbit coupling or long-range dispersion forces. Each U acts on the metal's d orbitals, made orthogonal to its neighbours' orbitals. Shinagawa et al. fitted the values to oxides' enthalpies and cathodes' voltages (2026, arXiv:2611.35542), and we refitted V's and Fe's to measured enthalpies, since theirs act on other orbitals and are too strong on these. With a U the d electrons can settle in several states. So where a magnetic ion's electrons have a choice of orbitals, or a magnet has little or no gap, our DFT code searches for the lowest state within the cell. Where its orbitals have less symmetry than the crystal, the atoms are free to follow. Bonding puts some charge into orbitals that are formally empty, most often under 0.4 of an electron for each orbital and spin, but up to about 0.75 in those that point at the anions around trivalent or tetravalent Mn or Ni. So a d shell's printed occupations add up to more than its ion's count, by about 0.3 for a divalent ion in an oxide, 1 for a trivalent one, 2 for a tetravalent one, and 2 to 4.5 where it is formally empty.", "caveats": ["Sm's empty 4f level may really lie below the conduction band, and narrow the gap.", "Holding 4f in the core leaves false steps in formation energy. Beyond La's own error against measurement, our sesquioxides in plain r²SCAN are bound too weakly by 0.4 eV for each Pr, 0.25 for Nd and 0.1 for Sm, and too strongly by up to 0.1 for Tb to Er and 0.2 for Tm.", "The steps are smaller in alloys. The energy above competing phases mostly cancels these steps. A frozen 4f shell overstates the lanthanides' contraction. In our r²SCAN tests against measured cells, insulators' volumes were typically 2% too large with Pr or Nd and 1 to 2% too small with Dy to Tm, against 0.5% too large with Y, La or Lu.", "The reference energies of O₂, F₂, Cl₂ and each metal with a U, and most values of U, were fitted to measured formation enthalpies, which may have included this crystal's.", "Iron's U was chosen here to suit measured enthalpies, one measured voltage and the measured band gap of Fe₂O₃.", "Our PAW files hold the 4f electrons of Sm in the core, as those of a trivalent ion, so its 4f moments and levels are left out unless a method treats that shell by name."]}, "notes": ["Sm is calculated as trivalent, with its 4f electrons held in the core, so their moment and levels are left out. Its PAW file is pslibrary's, regenerated by Quantum ESPRESSO 7.5's atomic code with an added f projector that was set by agreement with VASP.", "Holding 4f in the core leaves false steps in formation energy. Beyond La's own error against measurement, our sesquioxides in plain r²SCAN are bound too weakly by 0.4 eV for each Pr, 0.25 for Nd and 0.1 for Sm, and too strongly by up to 0.1 for Tb to Er and 0.2 for Tm. Gd's and Lu's, with 4f in the valence, are 0.15 and 0.2 too weak on that scale. The steps are smaller in alloys. The energy above competing phases mostly cancels these steps. A frozen 4f shell overstates the lanthanides' contraction. In our r²SCAN tests against measured cells, insulators' volumes were typically 2% too large with Pr or Nd and 1 to 2% too small with Dy to Tm, against 0.5% too large with Y, La or Lu. Sm's empty 4f level may really lie below the conduction band, and narrow the gap."], "structure": {"cell": {"a": 5.626, "b": 7.716, "c": 5.384}, "sites": [["Sm", "4c", 0.061, 0.25, 0.5157], ["Fe", "4a", 0, 0, 0], ["O", "4c", 0.4697, 0.25, 0.4024], ["O", "8d", 0.2012, 0.5512, 0.3]], "relaxed_in": "r²SCAN+U (U = 2.5 eV on Fe)", "starting_structure": "a measured one from the Crystallography Open Database", "before_relaxation": {"space_group": "Pnma", "cell": {"a": 5.592, "b": 7.706, "c": 5.398}, "sites": [["Sm", "4c", 0.0555, 0.25, 0.5147], ["Fe", "4a", 0, 0, 0], ["O", "4c", 0.474, 0.25, 0.408], ["O", "8d", 0.199, 0.545, 0.303]]}}, "values": {"volume_Å3_per_atom": 11.69, "density_g_per_cm3": 7.22, "band_gap_eV": 2.67, "least_direct_gap_eV": 2.67, "magnetic_order_without_4f_moments": "antiferromagnetic", "net_spin_moment_without_4f_moments_μB_per_formula_unit": 0.0, "largest_atomic_spin_moment_without_4f_moments_μB": 3.93}, "measured": ["Measured at an unlisted temperature: a = 5.592 Å, b = 7.706 Å and c = 5.398 Å (Sangaletti et al., Journal of the European Ceramic Society 21, 719, 2001; COD 1526441). The relaxed volume is 0.5% larger. In the measured cell, the relaxed fractional coordinates put every atom within 0.06 Å of its measured place."], "notes_on_the_results": {"notes": ["Relaxed SmFeO₃: space group Pnma, 20 atoms in the primitive cell, 11.69 Å³ per atom, 7.22 g/cm³", "Neighbours: Sm has 8 O at 2.31 to 2.71 Å [1 more O at 3.17 Å]. Fe has 6 O (4 at 2.01 and 2 at 2.03 Å) [FeO₆ octahedron]. O1 has 2 Fe at 2.01 Å (148° apart) and 2 Sm at 2.31 and 2.38 Å. O2 has 2 Fe at 2.01 and 2.03 Å (148° apart) and 3 Sm (1 at 2.35, 1 at 2.55 and 1 at 2.71 Å). The shortest Sm–Fe distance is 3.13 Å, Sm–Sm 3.78 Å and Fe–Fe 3.86 Å.", "Formation energy: −2.843 eV per atom, from rhombohedral Sm (space group R-3m), Fe's fitted energy and O₂'s fitted energy.", "Magnetism: antiferromagnetic, with no net moment. Spins are opposed in all of the Fe–Fe pairs at 3.86 Å and in all at 3.89 Å. The spins form alternating (110) layers, 2.3 Å apart. The pairs that O bridges at over 140° are Fe–O–Fe at 3.86 Å (148°) and 3.89 Å (148°), all opposed. The moments within atomic spheres, whose radii are about 0.4 of each atom's shortest bond and so grow with it, are Fe ±3.93 μB. Sm's 4f moment is left out, since its 4f electrons are held in the core.", "This is the lowest state found from 18 collinear starts. On the structure relaxed from parallel spins, rougher runs with fewer k-points give the states these energies in meV per Fe, by the share of Fe–Fe pairs that are opposed: this order (all at 3.87 Å, all at 3.91 Å and none at 5.40 Å), −213; half at 3.87 Å, all at 3.91 Å and none at 5.40 Å, −182; none at 3.87 Å, all at 3.91 Å and none at 5.40 Å, −149; all at 3.87 Å, half at 3.91 Å and none at 5.40 Å, −149; parallel, 0. With each relaxed and with the full k-points, this state lies 218 meV per Fe below parallel spins. The list leaves out further states, from −147 up.", "Occupations of the d shells' natural orbitals, out of 1 for each spin, with U = 2.5 eV on Fe: Fe, majority 1.00 × 3, 0.99 × 2 and minority 0.28, 0.27, 0.10, 0.09 × 2.", "Band gap (r²SCAN+U): 2.67 eV, direct, at the zone-boundary point k = (0, 0.5, 0.5). Here k is in the reciprocal axes of the conventional cell."]}, "run_times": {"this_calculation": ["Our DFT code, r²SCAN+U single point, 23 runs: from 12 s (20 atoms, 24 k-points, light settings) to 65 s (40 atoms, 18 k-points, spin-polarised, light settings) on 4 vCPUs, summing to 11 min.", "Our DFT code, r²SCAN+U single point, 5 runs (spin-polarised): from 13 s (40 atoms, 16 k-points, light settings) to 19 s (20 atoms, 180 k-points) on 16 vCPUs, summing to 73 s.", "Our DFT code, r²SCAN+U relaxation, 3 runs (20 atoms, spin-polarised): from 12 s (36 k-points, 5 steps) to 56 s (180 k-points, 11 steps) on 16 vCPUs (AMD EPYC), summing to 82 s.", "Our DFT code, r²SCAN+U search for the lowest filling of the orbitals (20 atoms, 18 k-points, spin-polarised, light settings): 44 s on 4 vCPUs (AMD EPYC).", "Our DFT code, r²SCAN+U single point with band energies, 2 runs (20 atoms, 180 k-points, spin-polarised): 19 s (bands at 20 k-points) and 30 s (bands at 102 k-points) on 16 vCPUs (AMD EPYC).", "Together these used 1.7 vCPU-hours."]}}